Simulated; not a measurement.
{"series": "Loss of an alkene from OiPr in M(OiPr)4, in the gas", "what_changes": "the central atom, M", "about": "These values are gathered from the members' own records, and the series may have further members that aren't given here. A pair of members is compared in the methods that have both. The methods disagree on it if two put it in opposite orders, each by more than any stated margin, and it's otherwise too close to tell if one is within that margin. Signs are counted likewise. A percentage is null where the mean size is within the margin. Agreement between methods doesn't show that they're right.", "quantities": [{"quantity": "the reaction's enthalpy at 298 K, in kJ/mol", "methods_and_checks": ["Single points, in Gaussian bases, on PBE0-D3(BJ) structures, with shared vibrational and spin–orbit terms. CCSD(T) is in a triple-zeta basis, with MP2's correction to quadruple zeta. A member may never have been made. The check that follows covers only the members that are marked as within it. On 16 measured enthalpies of reductive elimination (of H2, CH4, SiH4 or a halogen, mostly from groups 13 and 14), ωB97M-V is off by a mean of 11 kJ/mol (3.7%), and passes the marks that were set beforehand."], "members": [{"member": "Ti(OiPr)4", "ωB97M-V": 71.6, "PBE0-D3(BJ)": 81.7, "r²SCAN-D4": 77.0, "ωB97M(2)": 76.2}, {"member": "Zr(OiPr)4", "note": "In PBE0-D3(BJ), Zr(OH)(OiPr)3 keeps 2 stray imaginary modes, of up to 65i cm⁻¹, which pushing the atoms that way didn't remove.", "ωB97M-V": 67.3, "PBE0-D3(BJ)": 78.2, "r²SCAN-D4": 73.4, "ωB97M(2)": 71.8}, {"member": "Hf(OiPr)4", "ωB97M-V": 66.9, "PBE0-D3(BJ)": 76.8, "r²SCAN-D4": 71.7, "ωB97M(2)": 71.7}, {"member": "V(OiPr)4", "ωB97M-V": 72.5, "PBE0-D3(BJ)": 82.1, "r²SCAN-D4": 77.6, "ωB97M(2)": 78.2}, {"member": "Mo(OiPr)4", "note": "The methods disagree on the spin of Mo(OiPr)4: the singlet is lower in ωB97M(2). Every value is for the triplet. In ωB97M-V the singlet of Mo(OH)(OiPr)3 is only 11 kJ/mol higher, which is too little to be sure of its spin.", "ωB97M-V": 71.5, "PBE0-D3(BJ)": 80.0, "r²SCAN-D4": 76.0, "ωB97M(2)": 76.3}, {"member": "Si(OiPr)4", "ωB97M-V": 66.3, "PBE0-D3(BJ)": 73.0, "r²SCAN-D4": 68.1, "ωB97M(2)": 67.2, "CCSD(T)": 62.0}, {"member": "Ge(OiPr)4", "ωB97M-V": 65.1, "PBE0-D3(BJ)": 71.2, "r²SCAN-D4": 67.1, "ωB97M(2)": 66.6}, {"member": "Sn(OiPr)4", "ωB97M-V": 65.5, "PBE0-D3(BJ)": 71.8, "r²SCAN-D4": 67.4, "ωB97M(2)": 66.1}, {"member": "Pb(OiPr)4", "ωB97M-V": 69.3, "PBE0-D3(BJ)": 77.4, "r²SCAN-D4": 74.5, "ωB97M(2)": 71.6}], "agreement": {"margin": 4.0, "all methods": {"on_each_member's_sign": {"agree": 9, "disagree": 0}, "on_each_pair's_order": {"agree": 12, "disagree": 0, "too_close_to_tell": 24}}, "PBE0-D3(BJ) against ωB97M-V": {"on_each_member's_sign": {"agree": 9, "disagree": 0}, "on_each_pair's_order": {"agree": 12, "disagree": 0, "too_close_to_tell": 24}, "mean_difference": 8.47, "mean_absolute_difference_as_percent_of_the_mean_size": 12.4, "mean_absolute_difference_in_changes_between_members_as_percent_of_their_mean_size": null}, "r²SCAN-D4 against ωB97M-V": {"on_each_member's_sign": {"agree": 9, "disagree": 0}, "on_each_pair's_order": {"agree": 14, "disagree": 0, "too_close_to_tell": 22}, "mean_difference": 4.09, "mean_absolute_difference_as_percent_of_the_mean_size": 6.0, "mean_absolute_difference_in_changes_between_members_as_percent_of_their_mean_size": null}, "ωB97M(2) against ωB97M-V": {"on_each_member's_sign": {"agree": 9, "disagree": 0}, "on_each_pair's_order": {"agree": 16, "disagree": 0, "too_close_to_tell": 20}, "mean_difference": 3.3, "mean_absolute_difference_as_percent_of_the_mean_size": 4.8, "mean_absolute_difference_in_changes_between_members_as_percent_of_their_mean_size": null}}}, {"quantity": "the saddle point's enthalpy over the separate reactants at 298 K, in kJ/mol", "methods_and_checks": ["Single points, in Gaussian bases, on PBE0-D3(BJ) structures, with shared vibrational and spin–orbit terms. CCSD(T) is in a triple-zeta basis, with MP2's correction to quadruple zeta. A member may never have been made. The check that follows covers only the members that are marked as within it. A check on 9 measured activation energies (of β-hydride elimination from alkyls of B, Al and Ga, and of the decay of SiH4, Si2H6 and GeH4) missed its marks, as only 5 gave a saddle in PBE0. With ωB97M-V added for such saddles, 9 of the same cases give one, and ωB97M-V is off by a mean of 10 kJ/mol (6.3%), and most on Si2H6, whose saddle lies under its products. Its changes between like molecules are 83% off, and too few are clear for a verdict."], "members": [{"member": "Ti(OiPr)4", "ωB97M-V": 246.1, "PBE0-D3(BJ)": 245.6, "r²SCAN-D4": 228.0, "ωB97M(2)": 242.8}, {"member": "Zr(OiPr)4", "note": "In PBE0-D3(BJ), Zr(OH)(OiPr)3 keeps 2 stray imaginary modes, of up to 65i cm⁻¹, which pushing the atoms that way didn't remove.", "ωB97M-V": 268.8, "PBE0-D3(BJ)": 262.8, "r²SCAN-D4": 245.0, "ωB97M(2)": 268.2}, {"member": "Hf(OiPr)4", "ωB97M-V": 267.3, "PBE0-D3(BJ)": 261.9, "r²SCAN-D4": 244.4, "ωB97M(2)": 266.7}, {"member": "V(OiPr)4", "ωB97M-V": 245.0, "PBE0-D3(BJ)": 243.2, "r²SCAN-D4": 220.3, "ωB97M(2)": 244.1}, {"member": "Si(OiPr)4", "ωB97M-V": 249.1, "PBE0-D3(BJ)": 244.3, "r²SCAN-D4": 229.2, "ωB97M(2)": 251.8, "CCSD(T)": 256.7}, {"member": "Ge(OiPr)4", "ωB97M-V": 244.3, "PBE0-D3(BJ)": 237.5, "r²SCAN-D4": 222.5, "ωB97M(2)": 244.2}, {"member": "Sn(OiPr)4", "ωB97M-V": 246.5, "PBE0-D3(BJ)": 238.9, "r²SCAN-D4": 223.5, "ωB97M(2)": 244.5}, {"member": "Pb(OiPr)4", "note": "PBE0-D3(BJ) gave no saddle here that could be followed down to both sides, so for this barrier the structures and vibrations of the saddle and the reactants are ωB97M-V's.", "ωB97M-V": 245.1, "PBE0-D3(BJ)": 237.3, "r²SCAN-D4": 222.5, "ωB97M(2)": 242.0}], "agreement": {"margin": 4.0, "all methods": {"on_each_member's_sign": {"agree": 8, "disagree": 0}, "on_each_pair's_order": {"agree": 13, "disagree": 0, "too_close_to_tell": 15}}, "PBE0-D3(BJ) against ωB97M-V": {"on_each_member's_sign": {"agree": 8, "disagree": 0}, "on_each_pair's_order": {"agree": 13, "disagree": 0, "too_close_to_tell": 15}, "mean_difference": -5.09, "mean_absolute_difference_as_percent_of_the_mean_size": 2.0, "mean_absolute_difference_in_changes_between_members_as_percent_of_their_mean_size": 29.4}, "r²SCAN-D4 against ωB97M-V": {"on_each_member's_sign": {"agree": 8, "disagree": 0}, "on_each_pair's_order": {"agree": 14, "disagree": 0, "too_close_to_tell": 14}, "mean_difference": -22.1, "mean_absolute_difference_as_percent_of_the_mean_size": 8.8, "mean_absolute_difference_in_changes_between_members_as_percent_of_their_mean_size": 23.6}, "ωB97M(2) against ωB97M-V": {"on_each_member's_sign": {"agree": 8, "disagree": 0}, "on_each_pair's_order": {"agree": 14, "disagree": 0, "too_close_to_tell": 14}, "mean_difference": -0.988, "mean_absolute_difference_as_percent_of_the_mean_size": 0.7, "mean_absolute_difference_in_changes_between_members_as_percent_of_their_mean_size": 20.8}}}]}